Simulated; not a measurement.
{"formula": "Tl3YAs2O6", "space_group": "P-3m1", "property": "refractive index and optical absorption", "method": {"name": "r²SCAN by independent particles, moved to HSE06's gap, without excitons, local fields, phonons or spin–orbit coupling", "program": "dft", "known_error": "In our tests on 54 crystals with direct gaps over 1.2 eV, it missed the refractive index measured below the gap by 3% on average, while Abbe numbers were about a quarter too high, and absorption near the edge was often only half the measured."}, "notes": ["If p, d or f levels of Tl form a band edge, spin–orbit coupling mixes them, which can brighten a weak or forbidden transition, though not one that parity forbids, and can shrink the spread between polarisations.", "The onsets share the error of HSE06's gap. In our tests on 56 compounds of Tl, Pb or Bi, HSE06 without spin–orbit coupling missed the measured gap by 0.5 eV on average, and was usually too wide.", "The remaining notes are on the crystal's structure and ground state.", "The gap in r²SCAN is typically 20 to 30% too narrow, by our tests.", "With spin–orbit coupling a gap in r²SCAN is usually too narrow, so it needn't be nearer the real one than the gap without."], "caution": "Some of these results are doubtful; see the notes after them.", "values": {"refractive_index_at_long_wavelengths": 2.17, "electronic_permittivity": 4.71, "refractive_index_at_589_nm": 2.26, "refractive_index_at_589_nm_by_polarisation": {"across c": 2.25, "along c": 2.29}, "birefringence_at_long_wavelengths": 0.019, "birefringence_at_589_nm": 0.041, "abbe_number": 17, "onset_of_direct_absorption_at_1_per_μm_eV": 3.61, "onset_above_band_gap_eV": 0.09, "onset_of_direct_absorption_at_10_per_μm_eV": 4.0, "direct_absorption_at_589_nm_per_μm": 0, "efficiency_of_an_ideal_solar_cell_0.5_μm_thick_by_direct_absorption_percent": 0.9}, "structure": {"cell": {"a": 5.931, "c": 7.263}, "sites": [["Tl", "1a", 0, 0, 0], ["Tl", "2d", "1/3", "2/3", 0.3212], ["Y", "1b", 0, 0, 0.5], ["As", "2d", "1/3", "2/3", 0.789], ["O", "6i", 0.1808, 0.8192, 0.6769]], "relaxed_in": "r²SCAN", "starting_structure": "a calculated one from the Alexandria database"}, "ground_state": {"method": "r²SCAN", "program": "dft", "energy_above_hull_meV_per_atom": 13, "magnetic_order": "none"}, "notes_on_the_results": {"notes": ["Every transition is moved up by 0.56 eV, which makes the least direct gap 3.53 eV, as in HSE06. That is also its band gap, to within 0.02 eV.", "The transition across r²SCAN's least direct gap, at M, is forbidden or nearly so: its Kane energy 2|p|²/m is under 0.01 eV. The first transition at that point whose mean Kane energy is 1 eV or more lies 0.81 eV higher.", "Some polarisation reaches 1 per μm at 3.57 eV, and at 3.73 eV all of them do, a spread of 0.16 eV. By axis, it is first reached at 3.73 eV across c and 3.57 eV along c.", "Up to 11 eV, the mean ε₂, smoothed by 0.1 eV, has peaks of 6.3 at 5.0 eV, 5.7 at 6.3 eV and 6.4 at 7.6 eV.", "Spin–orbit coupling, which is left out, narrows the least direct gap by 0.20 eV, and may move the onsets by as much."]}, "run_times": {"this_property": ["HSE06 single point with band energies (12 atoms, 4×4×4 k-mesh, bands at 2 k-points): 33 s on 16 vCPUs (Intel Xeon).", "r²SCAN single point with independent-particle optics (12 atoms, 100 k-points, 107 bands, k·p interpolation between the k-points): 56 s on 4 vCPUs (Intel Xeon).", "r²SCAN single point with independent-particle optics (12 atoms, 100 k-points, 1 k-point for the optics, 27 empty bands): 20 s on 4 vCPUs (Intel Xeon).", "Together these used 14 vCPU-minutes."]}}